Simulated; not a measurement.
{"series": "On surfaces of Al₂O₃ that end in a halide, a metal atom takes 1 I in exchange for the surface's halide", "what_changes": "the face or the site", "about": "These values are gathered from the members' own records, and the series may have further members that aren't given here. A pair of members is compared in the methods that have both. The methods disagree on it if two put it in opposite orders, each by more than any stated margin, and it's otherwise too close to tell if one is within that margin. Signs are counted likewise. A percentage is null where the mean size is within the margin. Agreement between methods doesn't show that they're right.", "quantities": [{"quantity": "the energy to take up the last ligand from its acid, in eV", "methods_and_checks": ["A model of a step in thermal atomic layer etching. Materials and reagents are varied systematically, so this pair needn't be a known or workable etch. Each value is the energy of its equation's right side less the left, so a large positive one is a very unfavourable step. What isn't in square brackets is a gas. Each gas is the one written molecule, though some would condense or form dimers, as those of Al and Ga do strongly. Plane-wave PAW DFT, with no zero-point terms. Learned potentials proposed the structures, r²SCAN+rVV10 converged them, and any other method is a single point on those. RPBE has no dispersion term, so can put a state that dispersion binds, as it does a large adsorbed molecule, far too high. This sort missed our check against the temperatures at which chlorosilanes and TiCl₄ begin to etch fluoride powders, which tests only an order. Over 17 cases, the energy of an atom's whole removal from one flat face in r²SCAN+rVV10 put 28 of 38 like pairs (74%) in the measured order, where the mark was 75% and chance gives 50%. Those cases rest on seven slabs, and no other ligand or sort of surface was tested. With two or more ligands on the atom, one search alone can miss a far lower form. "], "members": [{"member": "amorphous Al₂O₃ with 7.2 F per nm²", "note": "[surface] + HI → [Al with 1 I] + HF. The whole face can rebuild to a lower form. Its own record lists a doubt.", "r²SCAN+rVV10": 0.37, "HSE06-D3(BJ)": 0.14, "rev-vdW-DF2": 0.38, "RPBE": 0.46, "ωB97M-V": 0.32}, {"member": "fluorinated α-Al₂O₃(0001), with 10.2 F per nm²", "note": "[surface] + HI → [Al with 1 I] + HF. It starts from a rebuilt surface, 0.97 eV below the prepared one in r²SCAN+rVV10, in which the Al atom has moved 5.5 Å and has 3 F and 3 O as neighbours. Its own record lists a doubt.", "r²SCAN+rVV10": 0.21, "HSE06-D3(BJ)": -0.1, "rev-vdW-DF2": 0.17, "RPBE": 0.18, "ωB97M-V": 0.19}, {"member": "fluorinated α-Al₂O₃(0001), with 15.3 F per nm²", "note": "[surface] + HI → [Al with 1 I] + HF. Its own record lists a doubt.", "r²SCAN+rVV10": 1.92, "HSE06-D3(BJ)": 1.54, "rev-vdW-DF2": 1.84, "RPBE": 2.09, "ωB97M-V": 1.78}], "agreement": {"margin": 0.03, "all methods but RPBE": {"on_each_member's_sign": {"agree": 2, "disagree": 1}, "on_each_pair's_order": {"agree": 3, "disagree": 0}}, "all methods": {"on_each_member's_sign": {"agree": 2, "disagree": 1}, "on_each_pair's_order": {"agree": 3, "disagree": 0}}, "HSE06-D3(BJ) against r²SCAN+rVV10": {"on_each_member's_sign": {"agree": 2, "disagree": 1}, "on_each_pair's_order": {"agree": 3, "disagree": 0}, "mean_difference": -0.307, "mean_absolute_difference_as_percent_of_the_mean_size": 36.8, "mean_absolute_difference_in_changes_between_members_as_percent_of_their_mean_size": 8.8}, "rev-vdW-DF2 against r²SCAN+rVV10": {"on_each_member's_sign": {"agree": 3, "disagree": 0}, "on_each_pair's_order": {"agree": 3, "disagree": 0}, "mean_difference": -0.0367, "mean_absolute_difference_as_percent_of_the_mean_size": 5.2, "mean_absolute_difference_in_changes_between_members_as_percent_of_their_mean_size": 5.3}, "ωB97M-V against r²SCAN+rVV10": {"on_each_member's_sign": {"agree": 3, "disagree": 0}, "on_each_pair's_order": {"agree": 3, "disagree": 0}, "mean_difference": -0.07, "mean_absolute_difference_as_percent_of_the_mean_size": 8.4, "mean_absolute_difference_in_changes_between_members_as_percent_of_their_mean_size": 7.0}, "RPBE against r²SCAN+rVV10": {"on_each_member's_sign": {"agree": 3, "disagree": 0}, "on_each_pair's_order": {"agree": 3, "disagree": 0}, "mean_difference": 0.0767, "mean_absolute_difference_as_percent_of_the_mean_size": 11.6, "mean_absolute_difference_in_changes_between_members_as_percent_of_their_mean_size": 11.7}}}, {"quantity": "the energy for the atom to leave with its ligands, in eV", "methods_and_checks": ["A model of a step in thermal atomic layer etching. Materials and reagents are varied systematically, so this pair needn't be a known or workable etch. Each value is the energy of its equation's right side less the left, so a large positive one is a very unfavourable step. What isn't in square brackets is a gas. Each gas is the one written molecule, though some would condense or form dimers, as those of Al and Ga do strongly. Plane-wave PAW DFT, with no zero-point terms. Learned potentials proposed the structures, r²SCAN+rVV10 converged them, and any other method is a single point on those. RPBE has no dispersion term, so can put a state that dispersion binds, as it does a large adsorbed molecule, far too high. This sort missed our check against the temperatures at which chlorosilanes and TiCl₄ begin to etch fluoride powders, which tests only an order. Over 17 cases, the energy of an atom's whole removal from one flat face in r²SCAN+rVV10 put 28 of 38 like pairs (74%) in the measured order, where the mark was 75% and chance gives 50%. Those cases rest on seven slabs, and no other ligand or sort of surface was tested. With two or more ligands on the atom, one search alone can miss a far lower form. "], "members": [{"member": "amorphous Al₂O₃ with 7.2 F per nm²", "note": "[Al with 1 I] → [vacancy] + AlF₂I. The whole face can rebuild to a lower form. Its own record lists a doubt.", "r²SCAN+rVV10": 3.27, "HSE06-D3(BJ)": 3.28, "rev-vdW-DF2": 2.73, "RPBE": 1.57, "ωB97M-V": 3.16}, {"member": "fluorinated α-Al₂O₃(0001), with 10.2 F per nm²", "note": "[Al with 1 I] → [vacancy] + AlF₂I. It starts from a rebuilt surface, 0.97 eV below the prepared one in r²SCAN+rVV10, in which the Al atom has moved 5.5 Å and has 3 F and 3 O as neighbours. Its own record lists a doubt.", "r²SCAN+rVV10": 4.57, "HSE06-D3(BJ)": 4.61, "rev-vdW-DF2": 4.06, "RPBE": 2.95, "ωB97M-V": 4.43}, {"member": "fluorinated α-Al₂O₃(0001), with 15.3 F per nm²", "note": "[Al with 1 I] → [vacancy] + AlF₂I. Its own record lists a doubt.", "r²SCAN+rVV10": 3.25, "HSE06-D3(BJ)": 3.28, "rev-vdW-DF2": 2.51, "RPBE": 0.63, "ωB97M-V": 3.21}], "agreement": {"margin": 0.03, "all methods but RPBE": {"on_each_member's_sign": {"agree": 3, "disagree": 0}, "on_each_pair's_order": {"agree": 2, "disagree": 1}}, "all methods": {"on_each_member's_sign": {"agree": 3, "disagree": 0}, "on_each_pair's_order": {"agree": 2, "disagree": 1}}, "HSE06-D3(BJ) against r²SCAN+rVV10": {"on_each_member's_sign": {"agree": 3, "disagree": 0}, "on_each_pair's_order": {"agree": 2, "disagree": 0, "too_close_to_tell": 1}, "mean_difference": 0.0267, "mean_absolute_difference_as_percent_of_the_mean_size": 0.7, "mean_absolute_difference_in_changes_between_members_as_percent_of_their_mean_size": 2.3}, "rev-vdW-DF2 against r²SCAN+rVV10": {"on_each_member's_sign": {"agree": 3, "disagree": 0}, "on_each_pair's_order": {"agree": 2, "disagree": 0, "too_close_to_tell": 1}, "mean_difference": -0.597, "mean_absolute_difference_as_percent_of_the_mean_size": 16.1, "mean_absolute_difference_in_changes_between_members_as_percent_of_their_mean_size": 17.4}, "ωB97M-V against r²SCAN+rVV10": {"on_each_member's_sign": {"agree": 3, "disagree": 0}, "on_each_pair's_order": {"agree": 2, "disagree": 0, "too_close_to_tell": 1}, "mean_difference": -0.0967, "mean_absolute_difference_as_percent_of_the_mean_size": 2.6, "mean_absolute_difference_in_changes_between_members_as_percent_of_their_mean_size": 7.6}, "RPBE against r²SCAN+rVV10": {"on_each_member's_sign": {"agree": 3, "disagree": 0}, "on_each_pair's_order": {"agree": 2, "disagree": 0, "too_close_to_tell": 1}, "mean_difference": -1.98, "mean_absolute_difference_as_percent_of_the_mean_size": 53.6, "mean_absolute_difference_in_changes_between_members_as_percent_of_their_mean_size": 75.8}}}, {"quantity": "the energy of the whole removal from this site, in eV", "methods_and_checks": ["A model of a step in thermal atomic layer etching. Materials and reagents are varied systematically, so this pair needn't be a known or workable etch. Each value is the energy of its equation's right side less the left, so a large positive one is a very unfavourable step. What isn't in square brackets is a gas. Each gas is the one written molecule, though some would condense or form dimers, as those of Al and Ga do strongly. Plane-wave PAW DFT, with no zero-point terms. Learned potentials proposed the structures, r²SCAN+rVV10 converged them, and any other method is a single point on those. RPBE has no dispersion term, so can put a state that dispersion binds, as it does a large adsorbed molecule, far too high. This sort missed our check against the temperatures at which chlorosilanes and TiCl₄ begin to etch fluoride powders, which tests only an order. Over 17 cases, the energy of an atom's whole removal from one flat face in r²SCAN+rVV10 put 28 of 38 like pairs (74%) in the measured order, where the mark was 75% and chance gives 50%. Those cases rest on seven slabs, and no other ligand or sort of surface was tested. With two or more ligands on the atom, one search alone can miss a far lower form. "], "members": [{"member": "amorphous Al₂O₃ with 7.2 F per nm²", "note": "[surface] + HI → [vacancy] + AlF₂I + HF. The whole face can rebuild to a lower form. Its own record lists a doubt.", "r²SCAN+rVV10": 3.64, "HSE06-D3(BJ)": 3.43, "rev-vdW-DF2": 3.11, "RPBE": 2.03, "ωB97M-V": 3.48}, {"member": "fluorinated α-Al₂O₃(0001), with 10.2 F per nm²", "note": "[surface] + HI → [vacancy] + AlF₂I + HF. It starts from a rebuilt surface, 0.97 eV below the prepared one in r²SCAN+rVV10, in which the Al atom has moved 5.5 Å and has 3 F and 3 O as neighbours. Its own record lists a doubt.", "r²SCAN+rVV10": 4.77, "HSE06-D3(BJ)": 4.5, "rev-vdW-DF2": 4.23, "RPBE": 3.13, "ωB97M-V": 4.62}, {"member": "fluorinated α-Al₂O₃(0001), with 15.3 F per nm²", "note": "[surface] + HI → [vacancy] + AlF₂I + HF. Its own record lists a doubt.", "r²SCAN+rVV10": 5.18, "HSE06-D3(BJ)": 4.82, "rev-vdW-DF2": 4.35, "RPBE": 2.72, "ωB97M-V": 4.99}], "agreement": {"margin": 0.03, "all methods but RPBE": {"on_each_member's_sign": {"agree": 3, "disagree": 0}, "on_each_pair's_order": {"agree": 3, "disagree": 0}}, "all methods": {"on_each_member's_sign": {"agree": 3, "disagree": 0}, "on_each_pair's_order": {"agree": 2, "disagree": 1}}, "HSE06-D3(BJ) against r²SCAN+rVV10": {"on_each_member's_sign": {"agree": 3, "disagree": 0}, "on_each_pair's_order": {"agree": 3, "disagree": 0}, "mean_difference": -0.28, "mean_absolute_difference_as_percent_of_the_mean_size": 6.2, "mean_absolute_difference_in_changes_between_members_as_percent_of_their_mean_size": 9.7}, "rev-vdW-DF2 against r²SCAN+rVV10": {"on_each_member's_sign": {"agree": 3, "disagree": 0}, "on_each_pair's_order": {"agree": 3, "disagree": 0}, "mean_difference": -0.633, "mean_absolute_difference_as_percent_of_the_mean_size": 14.0, "mean_absolute_difference_in_changes_between_members_as_percent_of_their_mean_size": 19.5}, "ωB97M-V against r²SCAN+rVV10": {"on_each_member's_sign": {"agree": 3, "disagree": 0}, "on_each_pair's_order": {"agree": 3, "disagree": 0}, "mean_difference": -0.167, "mean_absolute_difference_as_percent_of_the_mean_size": 3.7, "mean_absolute_difference_in_changes_between_members_as_percent_of_their_mean_size": 2.6}, "RPBE against r²SCAN+rVV10": {"on_each_member's_sign": {"agree": 3, "disagree": 0}, "on_each_pair's_order": {"agree": 2, "disagree": 1}, "mean_difference": -1.9, "mean_absolute_difference_as_percent_of_the_mean_size": 42.0, "mean_absolute_difference_in_changes_between_members_as_percent_of_their_mean_size": 55.2}}}, {"quantity": "the energy to take up the last ligand from another reagent, in eV", "methods_and_checks": ["A model of a step in thermal atomic layer etching. Materials and reagents are varied systematically, so this pair needn't be a known or workable etch. Each value is the energy of its equation's right side less the left, so a large positive one is a very unfavourable step. What isn't in square brackets is a gas. Each gas is the one written molecule, though some would condense or form dimers, as those of Al and Ga do strongly. Plane-wave PAW DFT, with no zero-point terms. Learned potentials proposed the structures, r²SCAN+rVV10 converged them, and any other method is a single point on those. RPBE has no dispersion term, so can put a state that dispersion binds, as it does a large adsorbed molecule, far too high. This sort missed our check against the temperatures at which chlorosilanes and TiCl₄ begin to etch fluoride powders, which tests only an order. Over 17 cases, the energy of an atom's whole removal from one flat face in r²SCAN+rVV10 put 28 of 38 like pairs (74%) in the measured order, where the mark was 75% and chance gives 50%. Those cases rest on seven slabs, and no other ligand or sort of surface was tested. With two or more ligands on the atom, one search alone can miss a far lower form. "], "members": [{"member": "amorphous Al₂O₃ with 7.2 F per nm²", "note": "[surface] + SiI₄ → [Al with 1 I] + SiFI₃. The whole face can rebuild to a lower form. Its own record lists a doubt.", "r²SCAN+rVV10": -0.2, "HSE06-D3(BJ)": -0.23, "rev-vdW-DF2": -0.12, "RPBE": -0.02, "ωB97M-V": -0.26}, {"member": "fluorinated α-Al₂O₃(0001), with 10.2 F per nm²", "note": "[surface] + SiI₄ → [Al with 1 I] + SiFI₃. It starts from a rebuilt surface, 0.97 eV below the prepared one in r²SCAN+rVV10, in which the Al atom has moved 5.5 Å and has 3 F and 3 O as neighbours. Its own record lists a doubt.", "r²SCAN+rVV10": -0.36, "HSE06-D3(BJ)": -0.48, "rev-vdW-DF2": -0.33, "RPBE": -0.3, "ωB97M-V": -0.38}, {"member": "fluorinated α-Al₂O₃(0001), with 15.3 F per nm²", "note": "[surface] + SiI₄ → [Al with 1 I] + SiFI₃. Its own record lists a doubt.", "r²SCAN+rVV10": 1.35, "HSE06-D3(BJ)": 1.17, "rev-vdW-DF2": 1.34, "RPBE": 1.61, "ωB97M-V": 1.21}], "agreement": {"margin": 0.03, "all methods but RPBE": {"on_each_member's_sign": {"agree": 3, "disagree": 0}, "on_each_pair's_order": {"agree": 3, "disagree": 0}}, "all methods": {"on_each_member's_sign": {"agree": 2, "disagree": 0, "too_close_to_tell": 1}, "on_each_pair's_order": {"agree": 3, "disagree": 0}}, "HSE06-D3(BJ) against r²SCAN+rVV10": {"on_each_member's_sign": {"agree": 3, "disagree": 0}, "on_each_pair's_order": {"agree": 3, "disagree": 0}, "mean_difference": -0.11, "mean_absolute_difference_as_percent_of_the_mean_size": 17.3, "mean_absolute_difference_in_changes_between_members_as_percent_of_their_mean_size": 8.8}, "rev-vdW-DF2 against r²SCAN+rVV10": {"on_each_member's_sign": {"agree": 3, "disagree": 0}, "on_each_pair's_order": {"agree": 3, "disagree": 0}, "mean_difference": 0.0333, "mean_absolute_difference_as_percent_of_the_mean_size": 6.3, "mean_absolute_difference_in_changes_between_members_as_percent_of_their_mean_size": 5.3}, "ωB97M-V against r²SCAN+rVV10": {"on_each_member's_sign": {"agree": 3, "disagree": 0}, "on_each_pair's_order": {"agree": 3, "disagree": 0}, "mean_difference": -0.0733, "mean_absolute_difference_as_percent_of_the_mean_size": 11.5, "mean_absolute_difference_in_changes_between_members_as_percent_of_their_mean_size": 7.0}, "RPBE against r²SCAN+rVV10": {"on_each_member's_sign": {"agree": 2, "disagree": 0, "too_close_to_tell": 1}, "on_each_pair's_order": {"agree": 3, "disagree": 0}, "mean_difference": 0.167, "mean_absolute_difference_as_percent_of_the_mean_size": 26.2, "mean_absolute_difference_in_changes_between_members_as_percent_of_their_mean_size": 11.7}}}, {"quantity": "the energy of the whole removal from this site by that reagent, in eV", "methods_and_checks": ["A model of a step in thermal atomic layer etching. Materials and reagents are varied systematically, so this pair needn't be a known or workable etch. Each value is the energy of its equation's right side less the left, so a large positive one is a very unfavourable step. What isn't in square brackets is a gas. Each gas is the one written molecule, though some would condense or form dimers, as those of Al and Ga do strongly. Plane-wave PAW DFT, with no zero-point terms. Learned potentials proposed the structures, r²SCAN+rVV10 converged them, and any other method is a single point on those. RPBE has no dispersion term, so can put a state that dispersion binds, as it does a large adsorbed molecule, far too high. This sort missed our check against the temperatures at which chlorosilanes and TiCl₄ begin to etch fluoride powders, which tests only an order. Over 17 cases, the energy of an atom's whole removal from one flat face in r²SCAN+rVV10 put 28 of 38 like pairs (74%) in the measured order, where the mark was 75% and chance gives 50%. Those cases rest on seven slabs, and no other ligand or sort of surface was tested. With two or more ligands on the atom, one search alone can miss a far lower form. "], "members": [{"member": "amorphous Al₂O₃ with 7.2 F per nm²", "note": "[surface] + SiI₄ → [vacancy] + AlF₂I + SiFI₃. The whole face can rebuild to a lower form. Its own record lists a doubt.", "r²SCAN+rVV10": 3.07, "HSE06-D3(BJ)": 3.05, "rev-vdW-DF2": 2.61, "RPBE": 1.54, "ωB97M-V": 2.9}, {"member": "fluorinated α-Al₂O₃(0001), with 10.2 F per nm²", "note": "[surface] + SiI₄ → [vacancy] + AlF₂I + SiFI₃. It starts from a rebuilt surface, 0.97 eV below the prepared one in r²SCAN+rVV10, in which the Al atom has moved 5.5 Å and has 3 F and 3 O as neighbours. Its own record lists a doubt.", "r²SCAN+rVV10": 4.2, "HSE06-D3(BJ)": 4.13, "rev-vdW-DF2": 3.73, "RPBE": 2.65, "ωB97M-V": 4.05}, {"member": "fluorinated α-Al₂O₃(0001), with 15.3 F per nm²", "note": "[surface] + SiI₄ → [vacancy] + AlF₂I + SiFI₃. Its own record lists a doubt.", "r²SCAN+rVV10": 4.6, "HSE06-D3(BJ)": 4.44, "rev-vdW-DF2": 3.85, "RPBE": 2.24, "ωB97M-V": 4.42}], "agreement": {"margin": 0.03, "all methods but RPBE": {"on_each_member's_sign": {"agree": 3, "disagree": 0}, "on_each_pair's_order": {"agree": 3, "disagree": 0}}, "all methods": {"on_each_member's_sign": {"agree": 3, "disagree": 0}, "on_each_pair's_order": {"agree": 2, "disagree": 1}}, "HSE06-D3(BJ) against r²SCAN+rVV10": {"on_each_member's_sign": {"agree": 3, "disagree": 0}, "on_each_pair's_order": {"agree": 3, "disagree": 0}, "mean_difference": -0.0833, "mean_absolute_difference_as_percent_of_the_mean_size": 2.1, "mean_absolute_difference_in_changes_between_members_as_percent_of_their_mean_size": 9.2}, "rev-vdW-DF2 against r²SCAN+rVV10": {"on_each_member's_sign": {"agree": 3, "disagree": 0}, "on_each_pair's_order": {"agree": 3, "disagree": 0}, "mean_difference": -0.56, "mean_absolute_difference_as_percent_of_the_mean_size": 14.2, "mean_absolute_difference_in_changes_between_members_as_percent_of_their_mean_size": 19.0}, "ωB97M-V against r²SCAN+rVV10": {"on_each_member's_sign": {"agree": 3, "disagree": 0}, "on_each_pair's_order": {"agree": 3, "disagree": 0}, "mean_difference": -0.167, "mean_absolute_difference_as_percent_of_the_mean_size": 4.2, "mean_absolute_difference_in_changes_between_members_as_percent_of_their_mean_size": 2.0}, "RPBE against r²SCAN+rVV10": {"on_each_member's_sign": {"agree": 3, "disagree": 0}, "on_each_pair's_order": {"agree": 2, "disagree": 1}, "mean_difference": -1.81, "mean_absolute_difference_as_percent_of_the_mean_size": 45.8, "mean_absolute_difference_in_changes_between_members_as_percent_of_their_mean_size": 54.2}}}]}